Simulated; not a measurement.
{"formula": "Er3CoGaS7", "space_group": "P6_3", "property": "band gap and magnetic moments under pressure", "method": {"name": "r²SCAN, from cells of slightly less and more volume with the shape and atoms relaxed, at 0 K", "program": "our DFT code", "known_error": "In our tests of r²SCAN on nine mostly stiff crystals without moments, the gap's dE/d ln V was on average 1.0 eV from the measured one and its dE/dP 7 meV per GPa, though a soft crystal's error per GPa can be many times that, and those tests say nothing of a magnet's slopes; none of those tests used our PAW files with 4f in the core."}, "notes": ["With 4f held in the core, the band edges are those of the other electrons, and the real crystal may have a 4f level between them.", "The remaining notes are on the crystal's structure and ground state.", "Er is calculated as trivalent, with its 4f electrons held in the core, so their moment and levels are left out. Its PAW file is pslibrary's, regenerated with an added f projector that was set by agreement with VASP.", "r²SCAN can choose the wrong magnetic order, or give one to a crystal that really has none."], "caution": "Some of these results are doubtful; see the notes after them.", "structure": {"cell": {"a": 9.509, "c": 6.121}, "sites": [["Er", "6c", 0.1554, 0.3774, 0], ["Co", "2a", 0, 0, 0.33], ["Ga", "2b", "1/3", "2/3", 0.4274], ["S", "2b", "1/3", "2/3", 0.7937], ["S", "6c", 0.0876, 0.5679, 0.2667], ["S", "6c", 0.1043, 0.2372, 0.5948]], "relaxed_in": "r²SCAN", "starting_structure": "a calculated one from the Materials Project"}, "values": {"gap_slope_with_pressure_meV_per_GPa": -63.0, "gap_slope_with_log_volume_eV": 4.26, "least_direct_gap_slope_with_log_volume_eV": 4.26, "log_moment_slope_with_log_volume": -0.04, "hydrostatic_bulk_modulus_GPa": 67.7}, "ground_state": {"method": "r²SCAN", "program": "our DFT code", "energy_above_hull_meV_per_atom": 37, "band_gap_eV": 0.7, "magnetic_order_without_4f_moments": "antiferromagnetic", "kind_of_order_is_decided_in_this_method": false}, "notes_on_the_results": {"notes": ["With 2% less and more volume (steps of 0.02 in ln V), and the shape and atoms relaxed, in the same magnetic order, the pressure changes by +1.42 and −1.28 GPa, which is a bulk modulus of 67.7 GPa. Each 1% of volume changes a by 0.36% and c by 0.28%.", "The r²SCAN gap changes by −91 meV when squeezed and by +80 meV when stretched, so dE/d ln V is 4.26 eV and dE/dP is −63.0 meV per GPa.", "The gap stays direct, so the least direct gap has nearly the same slope.", "The integral of the spin density's size, which is 0.26 μB per atom, changes by +0.08% when squeezed and by −0.08% when stretched, so d ln m/d ln V is −0.04.", "Its elastic constants didn't settle whether the structure is mechanically stable, and these results are for it with its symmetry kept.", "The remaining notes are on the crystal's structure and ground state.", "The magnetic order is undecided, since the states that were compared may fill their orbitals differently.", "In its magnetic order, a distortion shifts atoms by up to 0.03 Å, which is averaged out in the structure that is given.", "Without a U, the gap in r²SCAN of a compound with moments on an open d shell can be several times too narrow."]}, "run_times": {"this_property": ["Our DFT code, r²SCAN relaxation in a fixed cell, 7 runs (96 atoms, 20 k-points, spin-polarised): from 5.1 min (3 steps) to 8.4 min (4 steps) on 16 vCPUs (AMD EPYC), summing to 48 min.", "Our DFT code, r²SCAN single point with band energies, 3 runs (96 atoms, 20 k-points, bands at 34 k-points, spin-polarised): 6.7 to 7.4 min each on 16 vCPUs (AMD EPYC), summing to 21 min.", "Together these used 18 vCPU-hours."]}}